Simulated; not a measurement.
{"formula": "Ba6SbAs2I3", "space_group": "C2/m", "property": "relaxed structure and formation energy", "method": {"name": "r²SCAN+rVV10", "program": "dft"}, "notes": ["A learned potential took the relaxation's first steps, and DFT finished it. No distortion of lower symmetry was looked for, except any that an order of spins or orbitals brings, so the crystal may be unstable against one.", "The values with spin–orbit coupling rest on a further run, with no atom moved. All the others leave it out.", "The hull is built from a list of measured and predicted phases of these elements, in the same method. Most of those were relaxed by a learned potential and then loosely by DFT, which in a few left the potential's cell as it was.", "A label such as Ba1 counts that element's sites, in the structure's order.", "The formation energy is relative to bcc Ba, rhombohedral Sb, grey As and solid I₂.", "Our list of phases has no other structure of this formula, so none was compared.", "The gap in r²SCAN+rVV10 is typically 20 to 30% too narrow, by our tests."], "values": {"formation_energy_eV_per_atom": -1.724, "energy_above_hull_meV_per_atom": 3, "cohesive_energy_eV_per_atom": 3.94, "band_gap_eV": 1.31, "gap_is_direct": false, "least_direct_gap_eV": 1.34, "density_g_per_cm3": 4.8, "volume_Å3_per_atom": 42.58, "magnetic_order": "none", "formation_energy_with_spin_orbit_eV_per_atom": -1.718, "band_gap_with_spin_orbit_eV": 1.25, "least_direct_gap_with_spin_orbit_eV": 1.26, "dimensions_of_bonding": 3, "is_polar": false, "nearest_neighbours_Å": {"Ba–As": 3.26, "Ba–Sb": 3.39, "Ba–I": 3.62}, "neighbours": {"Ba1": "2 As at 3.26 Å, 1 Sb at 3.39 Å and 3 I (1 at 3.62 and 2 at 3.71 Å)", "Ba2": "2 As at 3.26 and 3.27 Å, 1 Sb at 3.40 Å and 3 I (1 at 3.65 and 2 at 3.74 Å)", "Sb": "6 Ba (2 at 3.39 and 4 at 3.40 Å) [octahedron, angles 83 to 97°]", "As": "6 Ba (4 at 3.26 and 2 at 3.27 Å)", "I1": "6 Ba (2 at 3.62 and 4 at 3.74 Å)", "I2": "6 Ba (2 at 3.65, 2 at 3.71 and 2 at 3.74 Å)"}, "lowest_mixture_of_other_formulas": [{"formula": "Ba2AsI", "space_group": "R-3m", "share_of_atoms": 0.667, "formation_energy_eV_per_atom": -1.756, "structure_is_by_analogy": true}, {"formula": "Ba2SbI", "space_group": "R-3m", "share_of_atoms": 0.333, "formation_energy_eV_per_atom": -1.67, "structure_is_from": "OQMD"}], "energy_above_that_mixture_meV_per_atom": 3}, "structure": {"cell": {"a": 8.47, "b": 14.669, "c": 8.697, "beta": 108.97}, "sites": [["Ba", "4i", 0.2757, 0, 0.7909], ["Ba", "8j", 0.2428, 0.1728, 0.2096], ["Sb", "2a", 0, 0, 0], ["As", "4g", 0, 0.3332, 0], ["I", "2d", 0, 0.5, 0.5], ["I", "4h", 0, 0.1638, 0.5]], "relaxed_in": "r²SCAN+rVV10", "before_relaxation": {"source": "a calculated one from the Alexandria database", "space_group": "C2/m", "cell": {"a": 8.546, "b": 14.8, "c": 8.895, "beta": 108.7}, "sites": [["Ba", "4i", 0.2769, 0, 0.7927], ["Ba", "8j", 0.2423, 0.1731, 0.2074], ["Sb", "2a", 0, 0, 0], ["As", "4g", 0, 0.3333, 0], ["I", "2d", 0, 0.5, 0.5], ["I", "4h", 0, 0.1648, 0.5]]}}, "notes_on_the_results": {"notes": ["Through its 2 As and 3 I, each Ba shares edges with 8 Ba, and corners with 9 Ba (Ba–As/I–Ba 85 to 180°). That count leaves out Sb.", "No moments survive from a start with parallel spins.", "The band gap is indirect, from a point near k = (0.72, 0, −0.28) to the zone-boundary point k = (0.5, 0.5, −0.5). The least direct gap lies at the zone-boundary point k = (0, 1, 0). Here k is in the reciprocal axes of the conventional cell."], "on_the_method": {"known_error": "On compounds with a large volume per atom in our tests, it missed measured formation enthalpies by 0.06 eV per atom and volumes by 1.7% on average. Its competing phases and elements may have used any of our builds. Put on one zero, their energies agreed within 0.13 meV per atom in nine of ten, but about one magnetic run in fifty ended in another state."}}, "run_times": {"relaxation_and_ground_state": ["The learned potential PET-MAD, first guess at the structure, which DFT may not use (12 atoms): 14 s on 4 vCPUs (AMD EPYC).", "r²SCAN+rVV10 single point (12 atoms, 3×3×3 k-mesh, spin-polarised): 14 s on 16 vCPUs (Intel Xeon).", "r²SCAN+rVV10 single point (12 atoms, 16 k-points): 18 s on 4 vCPUs (Intel Xeon).", "r²SCAN+rVV10 relaxation, 2 runs (12 atoms): 12 s (84 k-points, 2 steps) and 21 s (3×3×3 k-mesh, 5 steps) on 16 vCPUs (Intel Xeon).", "r²SCAN+rVV10 single point with band energies, 2 runs (12 atoms, 3×3×3 k-mesh): 12 s (bands at 23 k-points) and 15 s (bands at 53 k-points) on 16 vCPUs (Intel Xeon).", "r²SCAN+rVV10+SOC single point with band energies (12 atoms, 16 k-points, bands at 11 k-points): 19 s on 16 vCPUs (Intel Xeon).", "Together these used 27 vCPU-minutes."]}}